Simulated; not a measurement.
{"formula": "FeSe", "space_group": "P4/nmm", "property": "sound speeds, the Debye temperature, and rough estimates of the thermal conductivity", "method": {"name": "Christoffel's equation for sound, starting from the crystal as relaxed in LDA", "program": "dft", "run_in": "LDA", "by_quantity": ["Debye temperature, longitudinal speed of sound, transverse speed of sound: LDA, from the elastic constants"], "in_general": "The elastic constants, from strained cells in the ground state's own method, give the speeds and the Debye temperature. Cahill's model gives the conductivity of a glass, and Slack's formula a rough one for the crystal, with no scattering calculated and the anharmonicity guessed from Poisson's ratio. In our test on 51 measured crystals, with r²SCAN's elastic constants, Slack's was typically off by a factor of 2.6, either way. The ground state's own program gives the stresses. Our own scripts fit the elastic constants to them, and apply the published formulas.", "caveats": ["LDA has no long-range dispersion forces, so any speed that rests on contacts between neutral layers, chains or molecules is unsure.", "The ground state's runs didn't search the filling of the open d or f shell, so a state of lower energy, perhaps with a gap, may have been missed."]}, "notes": ["LDA has no long-range dispersion forces, so any speed that rests on contacts between neutral layers, chains or molecules is unsure."], "structure": {"origin_choice": 2, "cell": {"a": 3.572, "c": 5.378}, "sites": [["Fe", "2a", 0.75, 0.25, 0], ["Se", "2c", 0.25, 0.25, 0.2576]], "relaxed_in": "LDA", "starting_structure": "a measured one from the Crystallography Open Database"}, "values": {"longitudinal_sound_speed_of_a_polycrystal_in_km/s": 3.5, "shear_sound_speed_of_a_polycrystal_in_km/s": 2.01, "Debye_mean_of_the_sound_speeds_in_km/s": 1.95, "highest_sound_speed_in_any_direction_in_km/s": 5.11, "lowest_sound_speed_in_any_direction_in_km/s": 1.28, "acoustic_impedance_of_a_polycrystal_in_MRayl": 22.9, "Debye_temperature_from_the_elastic_constants_in_K": 225, "least_lattice_thermal_conductivity_at_300_K_by_Cahill's_model_in_W/(m_K)": 0.6, "lattice_thermal_conductivity_at_300_K_by_Slack's_formula_in_W/(m_K)": null}, "notes_on_the_results": {"notes": ["Sound, from the elastic constants by the DFT code's LDA: in a polycrystal 3.50 km/s lengthwise and 2.01 in shear, from a bulk modulus of 45.0 GPa, a shear modulus of 26.3 GPa and a density of 6.52 g/cm³. Its acoustic impedance is 22.9 MRayl.", "The three waves' speeds in km/s are 4.55, 3.45 and 1.28 along a; 2.46, 1.28 and 1.28 along c. Over all directions they range from 1.28 to 5.11.", "Debye temperature: 225 K, from a mean speed of 1.95 km/s, which is over the single crystal's directions and weights the slowest waves most.", "Cahill's model gives 0.60 W/(m K) at 300 K for the conductivity that its lattice would have as a glass, which is roughly the least that it could have.", "In LDA it is a metal, whose electrons carry and scatter heat, so Slack's estimate is left out."]}, "run_times": {"this_calculation": ["LDA relaxation in a fixed cell for the elastic constants, 7 runs (8 atoms, 2,548 k-points, spin-polarised): from 29 s (1 step) to 6.5 min (4 steps) on 16 vCPUs, summing to 30 min."]}}